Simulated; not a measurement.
{"formula": "FeNiRuAl", "space_group": "F-43m", "property": "Bader charges", "method": {"name": "r²SCAN, with Bader's analysis of the density", "program": "our DFT code", "known_error": "In our tests on over 100 crystals, our DFT code's and VASP's mean charges of an element differed by 0.01 e in the median, and by about 0.3 e at most, in perchlorates, where our DFT code's match a calculation with all the electrons."}, "notes": ["A Bader charge is not an oxidation state: in a salt it's usually smaller, and in an alloy it also counts how the atoms share the space.", "Our own script averages the atoms' charges, and gives any maximum of the density on a bond between two like atoms of a non-metal or metalloid to those atoms.", "Electrons between the atoms, as in an electride, count as an atom's unless the density has a maximum there.", "The remaining notes are on the crystal's structure and ground state.", "r²SCAN puts the magnetic metals Cr, Fe and Co too low in energy beside many of their compounds, so one that has been made can seem unstable, most of all where that element is among its competing phases.", "r²SCAN can give a metal moments that are too large, or that the real one lacks, and can choose the wrong order."], "caution": "The crystal's structure or ground state is in some doubt; see the notes after the results.", "structure": {"cell": {"a": 5.852}, "sites": [["Fe", "4a", 0, 0, 0], ["Ni", "4c", 0.25, 0.25, 0.25], ["Ru", "4d", 0.75, 0.75, 0.75], ["Al", "4b", 0.5, 0.5, 0.5]], "relaxed_in": "r²SCAN", "starting_structure": "a calculated one from the Open Quantum Materials Database"}, "values": {"mean_charges_e": {"Fe": 0.51, "Ni": -0.69, "Ru": -1.72, "Al": 1.9}, "mean_basin_volumes_Å3": {"Fe": 10.5, "Ni": 13.7, "Ru": 20.3, "Al": 5.6}}, "ground_state": {"method": "r²SCAN", "program": "our DFT code", "energy_above_hull_meV_per_atom": 24, "magnetic_order": "ferromagnetic"}, "notes_on_the_results": {"notes": ["The remaining notes are on the crystal's structure and ground state.", "The ground state leaves out spin–orbit coupling, which is strong on Ru, and can change or remove the moments, and with them the order and any gap."]}, "run_times": {"this_property": ["Our DFT code, r²SCAN single point with Bader charges (4 atoms, 16×16×16 k-mesh, spin-polarised): 49 s on 4 vCPUs (Intel Xeon)."]}}